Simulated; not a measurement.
{"formula": "Lu5Si3", "space_group": "P6_3/mcm", "property": "relaxed structure and ground state", "method": {"name": "r²SCAN0", "program": "dft", "in_general": "The crystal is relaxed with density functional theory in a plane-wave PAW code, using r²SCAN0, a hybrid of r²SCAN with a quarter of exact exchange, with spin. DFT starts from a learned potential's guess (PET-MAD or PET-OMat) where that lies near the starting structure, and from the starting structure too where the guess goes far. A few collinear magnetic orders are tried wherever a moment survives, and the relaxation keeps the starting symmetry unless such an order lowers it. All this is at 0 K, for perfectly ordered crystals, without zero-point energy, spin–orbit coupling, a Hubbard U or long-range dispersion forces. Here r²SCAN relaxes each crystal first and searches its magnetic orders. r²SCAN0 then relaxes it again on a coarser k-mesh, and its energy is corrected to the usual mesh by the change that r²SCAN shows between the two. In HSE06, where we tested it, that leaves an error of about 2 meV per atom in an insulator, and up to 20 in a metal. Where both functionals give a crystal no moments and a gap of over 0.15 eV, and r²SCAN shows that the coarser mesh displaces its structure, that is corrected in the same way."}, "notes": ["r²SCAN0 began from r²SCAN's result, and ran on a coarser k-mesh. Its energy is corrected to the usual mesh by the change that r²SCAN shows between the two, which in a metal leaves it uncertain by 5 to 20 meV per atom."], "values": {"volume_Å3_per_atom": 22.5, "density_g_per_cm3": 8.85, "formation_energy_eV_per_atom": -0.782, "band_gap_eV": 0.0, "magnetic_order": "none"}, "structure": {"cell": {"a": 8.215, "c": 6.161}, "sites": [["Lu", "4d", "1/3", "2/3", 0], ["Lu", "6g", 0.2418, 0, 0.25], ["Si", "6g", 0.6064, 0, 0.25]], "relaxed_in": "r²SCAN0", "starting_structure": "a measured one from the Crystallography Open Database", "before_relaxation": {"space_group": "P6_3/mcm", "cell": {"a": 8.2, "c": 6.142}, "sites": [["Lu", "4d", "1/3", "2/3", 0], ["Lu", "6g", 0.2412, 0, 0.25], ["Si", "6g", 0.6045, 0, 0.25]]}}, "measured": ["Measured at an unlisted temperature: a = 8.200 Å and c = 6.142 Å (Zeitschrift für Naturforschung B 59, 969, 2004; COD 7222809). The relaxed volume is 0.7% larger. In the measured cell, the relaxed fractional coordinates put every atom within 0.02 Å of its measured place."], "notes_on_the_results": {"notes": ["Relaxed Lu₅Si₃: space group P6_3/mcm, 16 atoms in the primitive cell, 22.50 Å³ per atom, 8.85 g/cm³", "Neighbours: Lu1 has 6 Si at 2.96 Å and 8 Lu (2 at 3.08 and 6 at 3.53 Å). Lu2 has 5 Si (2 at 2.82, 1 at 3.00 and 2 at 3.32 Å) and 10 Lu (2 at 3.44, 4 at 3.53 and 4 at 3.67 Å). Si has 9 Lu at 2.82 to 3.32 Å. The shortest Si–Si distance is 3.54 Å.", "Formation energy: −0.782 eV per atom, from hcp Lu (space group P6_3/mmc, ferromagnetic in the lowest state that our search found in r²SCAN0, unlike the real metal) and Si (space group Fd-3m).", "Magnetism: no moments. No lower state with moments came from a search in r²SCAN.", "r²SCAN had relaxed the crystal to 22.24 Å³ per atom.", "Band gap (r²SCAN0): none, so it is a metal."]}, "run_times": {"this_calculation": ["The learned potential PET-MAD, first guess at the structure, which DFT may not use (16 atoms): 11 s on 4 vCPUs (AMD EPYC).", "r²SCAN single point, 10 runs (16 atoms): from 15 s (36 k-points) to 56 s (150 k-points, spin-polarised, light settings) on 4 vCPUs (Intel Xeon), summing to 6.3 min.", "r²SCAN single point, 4 runs (spin-polarised, light settings): from 19 s (16 atoms, 150 k-points) to 65 s (32 atoms, 108 k-points) on 16 vCPUs, summing to 2.4 min.", "r²SCAN relaxation (16 atoms, 150 k-points, 5 steps): 10 s on 16 vCPUs (AMD EPYC).", "r²SCAN0 relaxation (16 atoms, 36 k-points, 4 steps): 7.5 min on 16 vCPUs (Intel Xeon).", "Together these used 3.1 vCPU-hours."]}}